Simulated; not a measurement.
{"material": "amorphous SiO₂/largely crystalline HfO₂ with an oxide layer of 75% Y and 25% La", "family": "dipole layers between amorphous silica and largely crystalline hafnia", "design": {"dopant": "Y", "codopant": "La", "share": 25}, "added_cations_1e14_per_cm2": {"La": 1.81, "Y": 5.44}, "method": "Learned potentials made this structure. NEP89 quenched the two films, and PET-MAD relaxed them, and then, with every mass set to 25 u, melted the middle of the stack at 5000 K, held it at 3200 K for 4.5 ps, cooled it to 1400 K in 9 ps and then to 100 K, and relaxed it. r²SCAN at 500 eV (PAW, Γ point, dipole correction) then relaxed it for up to 12 steps, towards 0.12 eV/Å. Atoms tagged 0 stayed where the potentials put them, and those tagged 2 moved as one body. The undoped stacks' and crystalline oxides' values were calculated beforehand in the DFT code, with the same PAW files. A threshold shift is the vacuum step of a blank, which is the same stack with a layer of HfO₂, less this stack's.", "check_against_measurements": "This method missed its check: for six elements, differences between mean shifts were 0.32 V off, where 0.25 was allowed and predicting no change gives 0.44. That supports a large change's direction, and not its size. The other quantities are unchecked. Measured with Y alone, in other stacks: −0.14 V for 0.1 nm of its oxide, and −0.22 V for 0.7 nm (Zheng et al., IEEE Transactions on Electron Devices, 2022).", "limits": "There is no silicon channel, gate metal or fixed charge, and the layer was put at the interface by hand. The potentials have no explicit long-range electrostatics. PET-MAD's energies favour large dipoles more than r²SCAN's do, so it probably exaggerates differences between layers. The slab's free faces can set its gap. The melt's height is fixed by an assumed volume for each oxide, which the added thickness mostly repeats.", "note": "This is one small glass. Its step scatters from glass to glass by 0.6 to 1.2 V, depending on the layer, so only the mean of many is a prediction. A state's shares are as the DFT code divides it among the atoms, and another division would give other shares.", "zero_of_the_shifts": "The blank only adds HfO₂ to HfO₂, which should shift nothing, yet its vacuum step lies 0.26 ± 0.05 V from that of the stack with no layer, for an unknown cause. So the zero of these shifts is unsure by about that much, and those from the blank were mostly more negative than the measured ones.", "threshold_shift_of_all_cells_V": {"mean": -0.357, "standard_error": 0.072, "cells": 128, "mean_from_the_stack_with_no_layer": -0.092}, "r2SCAN": {"vacuum_step_hafnia_less_silica_eV": -1.319, "slab_gap_eV": 3.759, "highest_filled_state_shares": {"Si": 0.02, "O": 0.95, "Hf": 0.0, "La": 0.0, "Y": 0.02}, "lowest_empty_state_shares": {"Si": 0.0, "O": 0.4, "Hf": 0.6, "La": 0.0, "Y": 0.0}, "threshold_shift_V": 0.357, "largest_force_left_eV_per_angstrom": 0.044, "dopants": {"La": {"effective_coordination_number": 5.5, "oxygen_bond_angstrom": 2.446, "share_of_its_oxygens_on_Si": 0.4, "share_of_its_oxygens_on_Hf": 0.5}, "Y": {"effective_coordination_number": 5.39, "oxygen_bond_angstrom": 2.276, "share_of_its_oxygens_on_Si": 0.52, "share_of_its_oxygens_on_Hf": 0.43}}, "Si_O_Si_bridges": 41, "oxygens_on_one_Si": 14, "O_O_bonds": 0}, "structure_from_the_learned_potentials": {"cell_angstrom": [10.5, 10.5, 29.0], "elements": "Si O Si O O Si Si O Si O O O O Si O Si O O O O Si O Si O O Si Si Si O O O O Si O O Si O O O Si O O O Si O Si O O O O O O O Si Si O O O O O O O Si Si Si O Si O O Si O O Hf Hf Hf Hf Hf O O O Hf Hf O Hf Hf O O O O O O Hf O O O O O O Hf Hf O Hf O O O O O O Hf O O O Hf O Hf O Hf Hf O O O O O Hf O Hf O O O O O Hf Hf O Hf Hf O O O O O O O O La O O Y Y O Y O O O O O Y Y Y O O La O O", "tags": "11110010100100000000010111100001010100101010001010110011000111111111001122212222211122112112121211111212111212122212112122121212122112212111212211111111111111111111", "positions_angstrom": [[6.794, 4.757, 8.88], [2.66, 3.491, 9.903], [2.704, 2.952, 15.84], [3.493, 2.422, 14.555], [0.617, 8.298, 5.616], [5.634, 7.336, 8.297], [3.765, 4.657, 9.996], [6.863, 6.361, 8.747], [9.474, 10.337, 11.176], [8.092, 10.269, 7.693], [0.619, 5.64, 5.752], [4.911, 7.902, 9.602], [3.835, 1.949, 5.126], [0.667, 4.243, 6.582], [4.625, 6.351, 7.471], [8.202, 0.136, 6.098], [4.425, 3.103, 7.368], [7.179, 9.641, 5.286], [0.771, 4.534, 8.181], [8.822, 2.155, 8.327], [4.677, 1.736, 8.206], [5.254, 4.394, 9.392], [8.435, 2.931, 6.96], [2.604, 9.215, 9.65], [5.821, 0.986, 13.025], [3.094, 6.13, 12.35], [2.715, 1.936, 10.373], [1.352, 7.004, 6.212], [7.817, 1.752, 5.975], [5.42, 7.312, 5.125], [9.778, 3.491, 6.26], [0.006, 9.539, 10.211], [3.579, 0.453, 5.769], [7.507, 5.895, 12.612], [2.006, 3.444, 6.15], [3.825, 8.624, 10.568], [9.753, 10.49, 5.618], [1.272, 7.04, 7.846], [1.585, 5.484, 12.376], [5.799, 8.831, 5.691], [4.641, 9.676, 11.453], [2.869, 7.014, 5.664], [2.879, 1.912, 11.954], [7.788, 0.97, 8.741], [6.238, 1.427, 8.53], [0.658, 9.84, 6.114], [7.731, 4.418, 10.131], [2.009, 0.063, 5.559], [0.349, 6.255, 10.228], [0.725, 9.852, 7.723], [8.227, 0.542, 10.25], [10.146, 1.006, 12.077], [3.978, 0.544, 7.347], [3.627, 3.347, 5.972], [0.092, 5.904, 11.814], [1.54, 1.088, 9.642], [5.976, 8.555, 7.284], [4.214, 4.76, 5.373], [7.401, 4.099, 7.483], [3.407, 6.316, 13.885], [10.101, 7.013, 12.87], [4.131, 1.546, 9.695], [7.986, 4.628, 11.718], [1.282, 5.881, 8.968], [5.027, 10.002, 13.053], [4.053, 4.966, 11.616], [1.244, 10.024, 9.266], [9.619, 4.594, 11.857], [4.566, 9.791, 5.208], [4.319, 6.324, 5.868], [7.246, 3.369, 12.466], [2.858, 5.852, 9.41], [6.776, 4.307, 22.344], [9.363, 2.554, 23.442], [4.113, 9.556, 23.435], [7.694, 4.498, 18.604], [9.365, 9.554, 23.44], [8.216, 0.807, 23.868], [5.367, 6.055, 21.859], [2.645, 6.056, 22.054], [1.529, 4.307, 22.346], [5.105, 6.098, 19.684], [6.434, 4.432, 20.245], [2.482, 4.301, 18.265], [9.362, 6.053, 23.441], [5.407, 4.31, 23.818], [10.12, 4.786, 15.155], [9.261, 4.088, 19.852], [0.156, 7.809, 23.808], [3.667, 5.995, 18.151], [3.319, 2.689, 17.331], [1.529, 7.807, 22.338], [0.93, 7.805, 20.104], [8.215, 4.307, 23.87], [4.002, 4.044, 19.637], [0.156, 4.302, 23.816], [0.688, 9.945, 14.799], [6.762, 2.487, 18.419], [2.327, 7.672, 18.192], [5.191, 2.416, 19.74], [6.67, 0.681, 20.249], [6.778, 7.802, 22.34], [7.07, 6.676, 15.469], [2.642, 2.559, 22.058], [9.052, 9.324, 18.467], [2.611, 7.604, 16.291], [5.567, 4.295, 14.689], [0.118, 2.549, 21.86], [9.959, 3.011, 16.076], [7.897, 6.053, 22.048], [3.9, 8.106, 19.423], [5.363, 2.565, 21.859], [6.779, 0.807, 22.34], [2.642, 9.557, 22.047], [0.103, 9.745, 19.716], [5.405, 0.808, 23.807], [7.8, 0.655, 18.435], [5.28, 9.566, 19.723], [8.216, 7.8, 23.868], [1.289, 0.843, 20.208], [7.892, 2.558, 22.053], [2.966, 7.81, 23.865], [6.368, 7.737, 20.204], [4.113, 2.558, 23.444], [9.138, 8.358, 15.809], [1.527, 0.806, 22.34], [1.264, 2.194, 15.499], [2.966, 0.805, 23.866], [1.101, 6.015, 18.138], [0.115, 9.558, 21.854], [5.407, 7.807, 23.811], [10.272, 9.84, 16.442], [0.127, 2.535, 19.763], [2.965, 4.31, 23.875], [4.114, 6.057, 23.444], [10.425, 5.884, 19.753], [5.365, 9.552, 21.852], [6.451, 9.651, 18.028], [0.618, 3.157, 17.934], [8.808, 6.325, 18.716], [0.122, 6.052, 21.861], [6.273, 5.933, 18.055], [0.156, 0.802, 23.814], [7.889, 9.554, 22.058], [1.068, 6.469, 14.908], [4.205, 0.748, 19.523], [9.314, 1.01, 19.718], [1.902, 0.836, 13.682], [8.06, 1.339, 12.989], [8.703, 2.469, 14.627], [7.686, 4.617, 14.682], [1.349, 4.305, 20.182], [8.298, 3.996, 16.829], [2.476, 4.584, 16.037], [9.196, 1.021, 16.894], [3.152, 7.516, 11.552], [7.703, 7.723, 17.428], [4.878, 3.002, 13.055], [7.981, 7.886, 13.624], [1.146, 9.425, 17.962], [3.613, 10.1, 13.798], [4.715, 6.166, 15.765], [8.568, 9.554, 12.274], [6.075, 8.919, 13.645]]}, "structure_after_r2SCAN": {"cell_angstrom": [10.5, 10.5, 29.0], "elements": "Si O Si O O Si Si O Si O O O O Si O Si O O O O Si O Si O O Si Si Si O O O O Si O O Si O O O Si O O O Si O Si O O O O O O O Si Si O O O O O O O Si Si Si O Si O O Si O O Hf Hf Hf Hf Hf O O O Hf Hf O Hf Hf O O O O O O Hf O O O O O O Hf Hf O Hf O O O O O O Hf O O O Hf O Hf O Hf Hf O O O O O Hf O Hf O O O O O Hf Hf O Hf Hf O O O O O O O O La O O Y Y O Y O O O O O Y Y Y O O La O O", "tags": "11110010100100000000010111100001010100101010001010110011000111111111001122212222211122112112121211111212111212122212112122121212122112212111212211111111111111111111", "positions_angstrom": [[6.752, 4.753, 8.856], [2.622, 3.446, 9.861], [2.425, 2.71, 15.778], [3.26, 2.203, 14.522], [0.617, 8.298, 5.616], [5.634, 7.336, 8.297], [3.715, 4.622, 9.979], [6.863, 6.361, 8.747], [9.415, 10.201, 11.164], [8.092, 10.269, 7.693], [0.619, 5.64, 5.752], [4.882, 7.856, 9.601], [3.835, 1.949, 5.126], [0.667, 4.243, 6.582], [4.625, 6.351, 7.471], [8.202, 0.136, 6.098], [4.425, 3.103, 7.368], [7.179, 9.641, 5.286], [0.771, 4.534, 8.181], [8.822, 2.155, 8.327], [4.677, 1.736, 8.206], [5.206, 4.415, 9.369], [8.435, 2.931, 6.96], [2.541, 9.122, 9.641], [5.637, 0.883, 13.015], [2.973, 6.028, 12.322], [2.67, 1.894, 10.34], [1.352, 7.004, 6.212], [7.817, 1.752, 5.975], [5.42, 7.312, 5.125], [9.778, 3.491, 6.26], [-0.044, 9.457, 10.176], [3.579, 0.453, 5.769], [7.382, 5.748, 12.57], [2.006, 3.444, 6.15], [3.759, 8.532, 10.551], [9.753, 10.49, 5.618], [1.272, 7.04, 7.846], [1.47, 5.366, 12.274], [5.799, 8.831, 5.691], [4.543, 9.621, 11.41], [2.869, 7.014, 5.664], [2.752, 1.828, 11.924], [7.788, 0.97, 8.741], [6.238, 1.427, 8.53], [0.658, 9.84, 6.114], [7.667, 4.339, 10.089], [2.009, 0.063, 5.559], [0.24, 6.234, 10.183], [0.725, 9.852, 7.723], [8.216, 0.531, 10.255], [10.1, 0.804, 12.13], [3.978, 0.544, 7.347], [3.627, 3.347, 5.972], [-0.026, 5.803, 11.743], [1.511, 1.026, 9.619], [5.976, 8.555, 7.284], [4.214, 4.76, 5.373], [7.401, 4.099, 7.483], [3.199, 6.177, 13.874], [9.97, 6.883, 12.821], [4.118, 1.538, 9.698], [7.886, 4.494, 11.677], [1.239, 5.883, 8.963], [4.857, 9.898, 13.024], [3.966, 4.882, 11.611], [1.208, 9.966, 9.264], [9.524, 4.477, 11.792], [4.566, 9.791, 5.208], [4.319, 6.324, 5.868], [7.118, 3.235, 12.384], [2.804, 5.828, 9.427], [6.344, 4.007, 22.248], [8.932, 2.254, 23.346], [3.681, 9.256, 23.339], [7.315, 4.217, 18.501], [8.934, 9.254, 23.344], [7.785, 0.507, 23.772], [4.935, 5.755, 21.763], [2.213, 5.756, 21.959], [1.098, 4.007, 22.25], [4.743, 5.819, 19.608], [6.051, 4.142, 20.145], [2.12, 4.015, 18.218], [8.931, 5.753, 23.346], [4.975, 4.01, 23.723], [9.82, 4.546, 15.091], [8.874, 3.793, 19.732], [-0.275, 7.509, 23.712], [3.288, 5.718, 18.132], [2.989, 2.418, 17.281], [1.098, 7.507, 22.243], [0.528, 7.508, 20.023], [7.783, 4.007, 23.774], [3.616, 3.744, 19.585], [-0.276, 4.002, 23.72], [0.439, 9.78, 14.765], [6.382, 2.211, 18.302], [1.952, 7.394, 18.15], [4.805, 2.12, 19.623], [6.278, 0.4, 20.14], [6.347, 7.502, 22.244], [6.784, 6.456, 15.398], [2.211, 2.259, 21.962], [8.669, 9.063, 18.363], [2.291, 7.377, 16.27], [5.324, 4.099, 14.638], [-0.314, 2.249, 21.764], [9.654, 2.758, 15.999], [7.465, 5.753, 21.952], [3.523, 7.84, 19.357], [4.932, 2.265, 21.763], [6.348, 0.507, 22.244], [2.21, 9.258, 21.951], [-0.305, 9.458, 19.631], [4.974, 0.508, 23.711], [7.416, 0.384, 18.308], [4.905, 9.291, 19.616], [7.785, 7.5, 23.772], [0.877, 0.543, 20.118], [7.46, 2.259, 21.958], [2.534, 7.511, 23.77], [5.992, 7.45, 20.118], [3.681, 2.258, 23.349], [8.882, 8.101, 15.708], [1.095, 0.507, 22.245], [0.978, 2.003, 15.392], [2.534, 0.505, 23.77], [0.731, 5.726, 18.046], [-0.317, 9.258, 21.759], [4.975, 7.507, 23.715], [9.97, 9.606, 16.358], [-0.271, 2.237, 19.671], [2.534, 4.01, 23.78], [3.683, 5.757, 23.348], [10.038, 5.59, 19.649], [4.934, 9.253, 21.756], [6.078, 9.363, 17.922], [0.276, 2.858, 17.859], [8.435, 6.046, 18.622], [-0.31, 5.752, 21.766], [5.906, 5.664, 17.961], [-0.275, 0.502, 23.718], [7.457, 9.254, 21.962], [0.81, 6.221, 14.855], [3.816, 0.459, 19.425], [8.908, 0.734, 19.615], [1.651, 0.657, 13.594], [7.847, 1.172, 12.856], [8.426, 2.226, 14.541], [7.444, 4.428, 14.618], [0.954, 4.011, 20.095], [7.989, 3.733, 16.749], [2.205, 4.34, 15.979], [8.857, 0.768, 16.809], [3.104, 7.421, 11.544], [7.375, 7.472, 17.33], [4.636, 2.834, 13.029], [7.794, 7.732, 13.561], [0.772, 9.144, 17.908], [3.413, 9.96, 13.71], [4.437, 5.89, 15.776], [8.445, 9.388, 12.174], [5.945, 8.846, 13.596]]}, "run_times": ["melt and quench of 2 cells with the learned potential PET-MAD, 64 runs (164 atoms): 2,254 to 5,238 s each on 4 vCPUs (AMD EPYC, Intel Xeon).", "r²SCAN relaxation, 128 runs (164 atoms): 128 to 759 s each on 16 vCPUs (AMD EPYC, Intel Xeon).", "HSE06 single point, 4 runs (164 atoms): 476 to 512 s each on 16 vCPUs (AMD EPYC)."]}